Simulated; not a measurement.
{"formula": "BaAg2Al4", "space_group": "Cmmm", "property": "Bader charges", "method": {"name": "r²SCAN, with Bader's analysis of the density", "program": "our DFT code", "known_error": "In our tests on over 100 crystals, our DFT code's and VASP's mean charges of an element differed by 0.01 e in the median, and by about 0.3 e at most, in perchlorates, where our DFT code's match a calculation with all the electrons."}, "notes": ["Sites are numbered by element in the order of the structure's list, and are given only where an element's atoms differ by 0.05 e or more.", "A Bader charge is not an oxidation state: in a salt it's usually smaller, and in an alloy it also counts how the atoms share the space.", "Our own script averages the atoms' charges, and gives any maximum of the density on a bond between two like atoms of a non-metal or metalloid to those atoms.", "Electrons between the atoms, as in an electride, count as an atom's unless the density has a maximum there."], "structure": {"cell": {"a": 4.406, "b": 15.893, "c": 4.292}, "sites": [["Ba", "2a", 0, 0, 0], ["Ag", "4j", 0, 0.4049, 0.5], ["Al", "4i", 0, 0.306, 0], ["Al", "4j", 0, 0.1908, 0.5]], "relaxed_in": "r²SCAN", "starting_structure": "a calculated one from the Alexandria database"}, "values": {"mean_charges_e": {"Ba": 1.23, "Ag": -1.29, "Al": 0.34}, "charges_of_unlike_sites_e": {"Al1": 0.28, "Al2": 0.39}, "mean_basin_volumes_Å3": {"Ba": 26.3, "Ag": 27.7, "Al": 17.1}}, "ground_state": {"method": "r²SCAN", "program": "our DFT code", "energy_above_hull_meV_per_atom": 100, "magnetic_order": "none"}, "run_times": {"this_property": ["Our DFT code, r²SCAN single point with Bader charges (7 atoms, 576 k-points): 25 s on 4 vCPUs (Intel Xeon)."]}}